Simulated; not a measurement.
{"formula": "Bi4Se3", "space_group": "R-3m", "property": "dilute substitutional solute", "of": {"solute": "Si"}, "method": {"name": "r²SCAN+rVV10 supercell, relaxed in a fixed cell and corrected for its strain", "program": "dft", "known_error": "In pure non-magnetic metals, plain r²SCAN missed 22 measured heats of solution by 0.13 eV on average and up to 0.5, 32 changes of volume by 0.6 Å³ and up to 3.8, with transition metals' the worst, and 18 bindings with a vacancy by 0.07 eV and up to 0.2, and all three heats at saturation were 0.3 to 0.7 eV too high; no compound was checked."}, "notes": ["One atom of Si took the place of one of Bi or Se in a supercell of 49 atoms that repeats every 11.3 Å, and the atoms were relaxed in the fixed cell. Each of four unlike sites was calculated.", "An element's sites are numbered in the order in which the structure lists them.", "The values leave out spin–orbit coupling."], "caution": "Some of these results are doubtful; see the notes after them.", "values": {"heat_of_solution_from_its_element_eV": null, "heat_of_solution_at_saturation_eV": null, "change_of_volume_Å3_per_solute_atom": null}, "structure": {"cell": {"a": 4.269, "c": 40.779}, "sites": [["Bi", "6c", 0, 0, 0.1456], ["Bi", "6c", 0, 0, 0.2879], ["Se", "3a", 0, 0, 0], ["Se", "6c", 0, 0, 0.4156]], "relaxed_in": "r²SCAN+rVV10", "starting_structure": "a measured one from the Crystallography Open Database"}, "ground_state": {"method": "r²SCAN+rVV10", "program": "dft", "energy_above_hull_meV_per_atom": 5, "magnetic_order": "none"}, "notes_on_the_results": {"notes": ["With the Si on Se1, a check fails. It seems to shift the Fermi level of so small a supercell, which can make its energy far too high. So the numbers below are only as calculated, and none counts as a value.", "Its heat of solution on Bi2 is 1.13 eV, counted from Si (space group Fd-3m). That is for the growth of the host that favours the solute most, with a chemical potential, counted from the element at 0 K, of 0.00 eV for Bi, in equilibrium with elemental Bi. The heat would be 1.22 eV on Se2, 1.33 eV on Se1 and 1.37 eV on Bi1, in the growth that favours each. At saturation the heat on Bi2 is 1.32 eV, with chemical potentials, counted from the elements at 0 K, of −0.19 eV for Si and 0.00 eV for Bi, in equilibrium with solid Bi₂Se₃ from the Materials Project and solid BiSiSe₃ (structure by analogy). That heat depends on how stable solid BiSiSe₃ really is, for which only a predicted structure was used. The higher the heat at saturation, the less dissolves.", "With the Si on Bi2, relaxing moves the nearest atoms: 6 Se by between 0.28 Å inwards and 0.07 Å outwards. The Si ends 0.13 Å off the site, and as nearest neighbours has 6 Se at 2.54 to 3.24 Å. By the cell's stress and the host's bulk modulus, each atom of Si would shrink the crystal by 12.2 Å³, or 40% of a mean atom's volume. For the fixed cell's strain, 0.01 eV has been taken off its energy there. This state has no moments, and no run started with one on the solute.", "On Se2 the Si would change the volume by −9.5 Å³, and has 6 Bi at 2.79 to 3.30 Å. On Bi1 it would change the volume by −7.6 Å³, and has 3 Bi at 2.68 Å and 3 Se at 3.79 Å.", "No site between the atoms was calculated. Each cell was relaxed again after the Si had been pushed 0.3 Å off its place, so that no symmetry could hold it. That gained no more than 0.02 eV. A lower form may still have been missed. Zero-point motion and the entropy of vibrations are left out.", "Only the neutral solute was calculated. The host's bands only touch or overlap slightly, so the real crystal may have a gap, and a charged solute may then cost less.", "The remaining notes are on the crystal's structure and ground state.", "The ground state's bands, in r²SCAN+rVV10, touch or overlap only slightly, and that functional can close a real gap."]}, "run_times": {"this_property": ["Choice of a supercell: 3 s on 16 vCPUs (AMD EPYC).", "r²SCAN+rVV10 single point (7 atoms, 700 k-points): 36 s on 16 vCPUs (AMD EPYC).", "r²SCAN+rVV10 single point, 6 runs: from 33 s (7 atoms, 700 k-points) to 5.5 min (49 atoms, 100 k-points) on 16 vCPUs, summing to 17 min.", "r²SCAN+rVV10 relaxation in a fixed cell, 12 runs (49 atoms, 18 k-points): from 48 s (4 steps) to 3.2 min (9 steps) on 16 vCPUs (AMD EPYC), summing to 22 min.", "Together these used 11 vCPU-hours.", "Its runs, timed or not, include those on the perfect crystal, but not any shared ones behind its elements' energies and its competing phases."]}}